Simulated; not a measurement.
{"formula": "GeNb3O6", "space_group": "P6_3/mcm", "property": "vacancy", "of": {"defect": "O vacancy", "charge": 0}, "method": {"name": "r²SCAN supercell, relaxed in a fixed cell", "program": "dft", "known_error": "In 25 pure metals the vacancy's energy was 0.3 eV from the measured one on average and up to 1.1 eV off, and O's in twelve oxides 0.8 eV and up to 1.9; no alloy or metallic compound was checked, and of magnetic compounds only two oxides, whose O vacancies were 0.3 and 0.9 eV too high."}, "values": {"formation_energy_with_its_atom_put_in_its_element_eV": null, "element_as": null, "change_of_net_moment_muB": null}, "structure": {"cell": {"a": 5.083, "c": 11.855}, "sites": [["Ge", "2b", 0, 0, 0], ["Nb", "2a", 0, 0, 0.25], ["Nb", "4c", "1/3", "2/3", 0.25], ["O", "12k", 0.3281, 0, 0.1448]], "relaxed_in": "r²SCAN", "starting_structure": "a guess, made by putting other elements into a known structure and scaling its cell"}, "ground_state": {"method": "r²SCAN", "program": "dft", "energy_above_hull_meV_per_atom": 294, "magnetic_order": "none"}, "notes_on_the_results": {"notes": ["Its energy isn't settled. The crystal itself has a lower form, into which the defect lets it relax. With the atom put back, the supercell of 80 atoms relaxes to 14 meV per atom under the crystal, or 1.10 eV in all. There Ge has moved furthest, by 0.39 Å, and to within 0.1 Å the space group is Pnma. In a supercell of 80 atoms that repeats every 10.2 Å, the calculation gave 4.50 eV for the vacancy, against O₂ molecules. The vacancy is set against the supercell relaxed without it, which lies 1.10 eV under the undistorted crystal. A lone vacancy's energy in this crystal may be very different, so nothing here counts as a value. A learned potential (PET-OMat) finds the crystal itself ready to distort, as DFT does, so DFT started from the undistorted crystal. Other minima weren't looked for, and one may be lower."]}, "run_times": {"this_property": ["The learned potential PET-OMat, relaxations of a supercell with a vacancy (79 atoms, 1 defect position): 72 s on 16 vCPUs (AMD EPYC).", "r²SCAN relaxation in a fixed cell, 2 runs (3×3×3 k-mesh): 89 s (80 atoms, 6 steps) and 2.0 min (79 atoms, 11 steps) on 16 vCPUs (AMD EPYC).", "r²SCAN single point, 5 runs: from 10 s (20 atoms, 720 k-points) to 3.9 min (79 atoms, 180 k-points) on 16 vCPUs (AMD EPYC), summing to 11 min.", "r²SCAN single point (20 atoms, 108 k-points): 7 s on 4 vCPUs (AMD EPYC).", "Together these used 4.3 vCPU-hours.", "Its runs, timed or not, include those on the perfect crystal, but not any shared ones behind its element's energy."]}}